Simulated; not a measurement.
{"stack": "amorphous HfO₂ on amorphous SiO₂ (model 2)", "model": "The clean cell has 225 atoms and is 11.0 × 11.0 Å in the plane. It repeats 12 Å of amorphous HfO₂ and 13 Å of amorphous SiO₂, with no vacuum. The periodic stack has 12 Å of amorphous HfO₂ and 13 Å of amorphous SiO₂, with two abrupt interfaces and no hydrogen. Both glasses were melted and quenched together, with walls to keep their cations from mixing, on the learned potential NEP89, and then annealed on the learned potential PET-MAD, while a restraint kept the layers from polarising along the normal. This one was chosen from 12 that r²SCAN relaxed, by their energies, gaps, built-in fields and odd coordinations. r²SCAN aged it by keeping whichever of 630 local disturbances lowered it, and relaxed its atoms and its period at a fixed area. It is one model of many possible local structures.", "method": "Plane-wave PAW DFT, with waves that fade out about a cutoff of 510 eV and end at 561, the one k-point (¼, ¼, ¼) and 0.01 eV of Gaussian smearing. The meta-GGA r²SCAN and the screened hybrid HSE06 each relaxed all the atoms, at a fixed lattice. A layer's band edges are calculated apart, in the same functional on a k-mesh, and lined up by the potential at its inner atoms. They are the bulk material's, and lack a thin layer's confinement, though a monolayer's are those of the lone sheet. A crystal's have r²SCAN's shift from spin–orbit coupling, which nothing else has, and a glass's lie in the tails of its bands. The edges of amorphous HfO₂ are the mean highest filled and lowest empty levels of 6 bulk cells of about 110 atoms. They lie in its bands' tails, lack spin–orbit coupling, and in HSE06 scatter by 0.10 and 0.05 eV. Learned potentials quenched those cells, which were picked from more for a low energy and a wide gap, and DFT relaxed them. The edges of amorphous SiO₂ are the mean highest filled and lowest empty levels of 6 bulk cells of about 110 atoms, less any on an atom that lacks a bond. They lie in its bands' tails, lack spin–orbit coupling, and in HSE06 scatter by 0.03 and 0.02 eV. Learned potentials quenched those cells, which were picked from more for a low energy and a wide gap, and DFT relaxed them.", "known_errors": "Against 36 measured valence offsets at insulators, HSE06 was 0.73 eV off on average (36% of their size), mostly too low. That missed our marks, but beat predicting no change between like cases. Against 21 measured barriers for electrons, counted from either edge of the channel, HSE06 was 0.62 eV off on average (19% of their size). That missed our marks, but beat predicting no change between like cases. Laboratories differ by over 1 eV on several of these pairs, and many samples have an interlayer that these stacks lack. This stack's HSE06 barrier for holes from amorphous HfO₂ into amorphous SiO₂, as a mean over its interfaces, is 0.30 eV (30%) under the median of 2 laboratories' measurements. So small an interface with a glass has a dipole of its own: over the unstrained models of SiO₂ on Si(001), HSE06's barrier for holes runs from 3.4 to 4.1 eV, a range of 18%.", "band_offsets": [{"at": "interface 1, amorphous HfO₂ under amorphous SiO₂", "from": "amorphous HfO₂", "into": "amorphous SiO₂", "barrier for holes, eV": {"HSE06": 0.91, "HISS": 1.03, "TASK": 0.97, "r²SCAN": 0.83}, "barrier for electrons, eV": {"HSE06": 1.01, "HISS": 1.16, "TASK": 2.21, "r²SCAN": 1.09}}, {"at": "interface 2, amorphous HfO₂ over amorphous SiO₂", "from": "amorphous HfO₂", "into": "amorphous SiO₂", "barrier for holes, eV": {"HSE06": 0.52, "HISS": 0.58, "TASK": 0.51, "r²SCAN": 0.43}, "barrier for electrons, eV": {"HSE06": 1.4, "HISS": 1.61, "TASK": 2.66, "r²SCAN": 1.49}}], "layers": [{"material": "amorphous HfO₂", "heights_angstrom": [0.0, 12.3], "bulk_gap_eV": {"HSE06": 5.55, "HISS": 6.36, "TASK": 5.32, "r²SCAN": 4.44}, "HSE06's slope of an electron's energy along z, eV/nm, by a fit that is drawn towards zero where the sites scatter": -0.04}, {"material": "amorphous SiO₂", "heights_angstrom": [12.3, 24.8], "bulk_gap_eV": {"HSE06": 7.47, "HISS": 8.54, "TASK": 8.5, "r²SCAN": 6.36}, "HSE06's slope of an electron's energy along z, eV/nm, by a fit that is drawn towards zero where the sites scatter": 0.35}], "this_cell's_own_gap_at_its_k_point_eV": {"HSE06": 5.39, "HISS": 6.2, "TASK": 5.14, "r²SCAN": 4.26}, "structure_in_HSE06": {"lattice_angstrom": [[11.0, 0.0, 0.0], [0.0, 11.0, 0.0], [0.0, 0.0, 24.807]], "symbols": ["Hf", "Hf", "Hf", "Hf", "Hf", "Hf", "Hf", "Hf", "Hf", "Hf", "Hf", "Hf", "Hf", "Hf", "Hf", "Hf", "Hf", "Hf", "Hf", "Hf", "Hf", "Hf", "Hf", "Hf", "Hf", "Hf", "Hf", "Hf", "Hf", "Hf", "Hf", "Hf", "Hf", "Hf", "Hf", "Hf", "Hf", "Hf", "Hf", "Hf", "O", "O", "O", "O", "O", "O", "O", "O", "O", "O", "O", "O", "O", "O", "O", "O", "O", "O", "O", "O", "O", "O", "O", "O", "O", "O", "O", "O", "O", "O", "O", "O", "O", "O", "O", "O", "O", "O", "O", "O", "O", "O", "O", "O", "O", "O", "O", "O", "O", "O", "O", "O", "O", "O", "O", "O", "O", "O", "O", "O", "O", "O", "O", "O", "O", "O", "O", "O", "O", "O", "O", "O", "O", "O", "O", "O", "O", "O", "O", "O", "Si", "Si", "Si", "Si", "Si", "Si", "Si", "Si", "Si", "Si", "Si", "Si", "Si", "Si", "Si", "Si", "Si", "Si", "Si", "Si", "Si", "Si", "Si", "Si", "Si", "Si", "Si", "Si", "Si", "Si", "Si", "Si", "Si", "Si", "Si", "O", "O", "O", "O", "O", "O", "O", "O", "O", "O", "O", "O", "O", "O", "O", "O", "O", "O", "O", "O", "O", "O", "O", "O", "O", "O", "O", "O", "O", "O", "O", "O", "O", "O", "O", "O", "O", "O", "O", "O", "O", "O", "O", "O", "O", "O", "O", "O", "O", "O", "O", "O", "O", "O", "O", "O", "O", "O", "O", "O", "O", "O", "O", "O", "O", "O", "O", "O", "O", "O"], "positions_angstrom": [[7.3, 1.25, 8.72], [0.26, 8.99, 11.72], [1.25, 5.17, 4.02], [7.17, 5.52, 4.56], [10.5, 8.58, 8.75], [7.07, 0.35, 3.37], [10.63, 5.43, 11.39], [3.47, 5.02, 11.6], [8.61, 9.27, 1.27], [6.83, 6.47, 10.93], [0.67, 1.39, 3.53], [4.52, 1.86, 1.6], [3.62, 0.2, 4.3], [2.97, 6.86, 8.33], [1.51, 3.41, 9.49], [5.4, 8.03, 1.83], [10.11, 7.31, 4.03], [0.07, 5.56, 7.39], [2.91, 2.73, 6.22], [7.48, 7.36, 7.75], [4.43, 1.37, 10.8], [1.66, 8.97, 5.96], [4.24, 6.0, 5.41], [5.33, 4.16, 8.82], [6.58, 9.61, 10.8], [1.72, 0.19, 8.65], [3.36, 5.54, 1.63], [7.73, 1.77, 0.3], [9.48, 10.36, 6.12], [9.85, 0.99, 10.83], [8.72, 4.29, 8.92], [1.56, 8.7, 2.15], [9.44, 2.59, 5.65], [3.51, 8.72, 10.81], [4.88, 10.26, 7.52], [6.64, 4.5, 1.09], [6.47, 8.6, 5.0], [10.54, 4.2, 1.47], [6.18, 2.68, 5.97], [1.41, 0.73, 0.67], [3.38, 7.75, 1.95], [5.34, 7.98, 11.25], [4.62, 10.35, 11.23], [7.54, 1.78, 4.69], [6.92, 0.91, 17.18], [2.75, 1.24, 2.57], [1.89, 4.51, 18.46], [7.95, 8.16, 14.53], [3.92, 5.28, 22.72], [1.55, 4.5, 2.15], [5.94, 4.11, 21.6], [0.34, 4.91, 13.74], [4.38, 5.7, 7.63], [6.55, 8.51, 21.09], [8.24, 7.29, 4.8], [7.24, 8.03, 0.48], [10.55, 10.05, 19.24], [7.9, 10.13, 4.9], [2.83, 10.41, 6.85], [8.34, 5.78, 15.67], [3.89, 10.74, 23.2], [3.48, 8.08, 23.47], [1.84, 5.03, 8.24], [8.92, 1.08, 7.08], [9.82, 9.38, 13.03], [2.3, 9.64, 4.15], [9.04, 8.47, 20.5], [4.53, 3.84, 1.43], [0.81, 8.09, 20.38], [10.0, 7.85, 16.04], [6.9, 1.08, 14.61], [4.26, 7.31, 21.14], [7.7, 3.41, 16.82], [8.22, 0.22, 1.71], [3.25, 5.67, 3.67], [2.4, 0.21, 13.96], [5.12, 7.49, 16.32], [8.65, 1.36, 12.7], [7.25, 10.15, 12.88], [10.2, 0.76, 4.76], [1.84, 5.82, 20.77], [0.38, 0.39, 12.22], [10.73, 8.89, 5.26], [3.95, 8.64, 8.76], [4.54, 3.15, 7.26], [1.7, 9.56, 10.02], [1.16, 2.42, 13.83], [3.93, 0.81, 18.57], [3.8, 9.52, 17.31], [0.92, 8.28, 17.67], [9.68, 3.08, 14.52], [10.02, 3.8, 7.21], [5.91, 9.91, 15.75], [1.99, 1.32, 5.03], [3.04, 7.49, 6.2], [5.78, 6.97, 23.32], [5.28, 2.87, 17.79], [10.25, 5.48, 2.99], [9.63, 9.61, 24.47], [6.52, 2.31, 1.96], [10.98, 5.98, 5.49], [9.74, 1.87, 20.41], [6.82, 9.22, 2.83], [10.74, 7.43, 10.41], [4.2, 2.47, 22.61], [0.01, 3.19, 4.36], [0.34, 7.04, 12.73], [4.6, 1.14, 15.99], [6.09, 4.48, 15.02], [2.75, 6.0, 13.23], [7.36, 1.89, 21.73], [3.13, 1.67, 0.0], [0.89, 3.38, 20.58], [5.5, 4.43, 5.01], [2.42, 5.85, 24.76], [8.22, 7.51, 22.83], [0.33, 10.12, 7.46], [0.55, 1.54, 9.77], [5.53, 1.21, 24.67], [7.18, 8.07, 9.52], [4.61, 8.98, 16.03], [10.59, 3.02, 19.68], [4.09, 1.86, 17.35], [0.71, 6.8, 21.36], [0.83, 9.07, 19.1], [7.9, 7.66, 21.25], [1.36, 3.36, 17.44], [2.05, 4.4, 20.08], [9.47, 10.0, 20.45], [6.16, 7.08, 17.48], [3.69, 9.48, 24.27], [8.49, 7.4, 15.85], [3.6, 10.25, 18.73], [8.31, 8.88, 13.16], [2.33, 9.63, 14.15], [9.06, 5.18, 20.8], [4.36, 3.94, 21.89], [5.21, 8.24, 20.25], [6.14, 4.48, 13.4], [9.98, 10.83, 23.46], [7.15, 4.78, 16.19], [0.97, 6.48, 24.44], [4.24, 1.26, 23.65], [0.25, 3.51, 14.56], [0.59, 8.07, 16.09], [8.94, 2.97, 13.08], [6.84, 2.42, 17.77], [6.08, 0.49, 15.86], [7.19, 3.39, 22.34], [1.3, 6.26, 13.82], [1.64, 1.18, 12.91], [4.3, 6.88, 22.71], [8.16, 1.5, 20.38], [7.23, 7.0, 24.0], [7.12, 0.79, 13.06], [9.39, 6.46, 8.03], [7.59, 7.8, 17.14], [7.15, 3.26, 7.77], [0.17, 2.57, 18.23], [7.65, 5.61, 24.61], [8.05, 0.15, 10.38], [5.87, 2.36, 9.72], [0.66, 10.66, 2.23], [1.48, 4.51, 11.24], [0.3, 2.21, 1.63], [8.54, 4.19, 21.98], [1.84, 2.17, 7.78], [8.66, 5.39, 10.76], [8.84, 2.42, 9.64], [10.05, 10.39, 21.91], [6.38, 5.5, 17.41], [1.1, 9.32, 15.17], [6.05, 0.91, 7.05], [9.61, 4.32, 19.54], [6.35, 8.93, 7.03], [3.51, 3.48, 9.97], [2.42, 4.53, 5.64], [8.17, 10.91, 20.13], [2.44, 9.89, 0.44], [3.63, 0.53, 9.06], [6.89, 3.24, 23.92], [8.74, 3.33, 1.03], [2.16, 9.01, 12.62], [5.42, 7.2, 3.91], [6.09, 10.59, 9.12], [5.57, 7.48, 18.89], [5.32, 6.16, 1.16], [0.99, 7.54, 7.74], [1.3, 6.81, 15.35], [6.26, 6.67, 6.13], [10.29, 6.07, 21.29], [0.75, 7.68, 0.69], [4.96, 9.38, 0.44], [7.38, 5.25, 2.68], [7.92, 8.08, 11.83], [3.69, 9.0, 14.72], [4.99, 10.0, 5.23], [10.88, 5.3, 24.71], [5.96, 1.28, 12.14], [10.72, 4.6, 9.48], [1.14, 7.25, 3.56], [3.5, 3.85, 20.52], [4.75, 3.96, 12.77], [7.45, 2.37, 19.24], [7.85, 6.21, 20.5], [0.94, 7.08, 22.92], [5.18, 5.34, 10.49], [8.09, 4.06, 5.42], [2.09, 10.05, 19.19], [4.46, 1.89, 5.08], [9.98, 3.39, 11.94], [7.45, 3.54, 13.07], [6.53, 5.9, 12.81], [0.73, 3.86, 16.05], [10.25, 10.02, 10.17], [2.7, 1.66, 11.79], [2.65, 2.48, 17.06], [7.01, 5.55, 8.8], [9.87, 8.52, 2.5], [8.83, 0.92, 23.76], [8.93, 8.94, 7.53], [5.13, 0.34, 2.9], [4.56, 9.66, 19.88], [2.93, 6.76, 10.38], [0.4, 0.49, 23.86]]}, "run_times": ["r²SCAN relaxation (225 atoms): 92 s on 16 vCPUs (AMD EPYC).", "r²SCAN single point with a search for lower states in the DFT code (225 atoms): 206 s on 16 vCPUs (AMD EPYC).", "HSE06 relaxation (225 atoms): 489 s on 16 vCPUs (AMD EPYC).", "HSE06 single point with a search for lower states in the DFT code (225 atoms): 54 s on one H200.", "HISS single point with a search for lower states in the DFT code (225 atoms): 68 s on one H200.", "TASK single point with a search for lower states in the DFT code (225 atoms): 221 s on 16 vCPUs (AMD EPYC)."]}